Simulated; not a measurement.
{"formula": "CCl4", "space_group": "P2_1/c", "property": "refractive index and optical absorption", "method": {"name": "r²SCAN+rVV10 by independent particles, moved to HSE06's gap, without excitons, local fields, phonons or spin–orbit coupling", "program": "dft", "known_error": "In our tests on three crystals of molecules or rare-gas atoms the refractive index was 6 to 9% too high, partly because their relaxed cells are denser than the measured ones."}, "notes": ["The onsets rest on HSE06's gap, which is too narrow in such crystals, and leave out excitons, which lower a real edge and so take back much of that error, or reverse it. In our two tests, that gap lay 0.3 and 0.4 eV above the measured edge of absorption.", "Coordinates of k are in the reciprocal axes of the conventional cell.", "The remaining notes are on the crystal's structure and ground state.", "In a crystal of molecules, the gap in r²SCAN+rVV10 was typically 35 to 45% narrower than by G₀W₀ in our tests."], "values": {"refractive_index_at_long_wavelengths": 1.71, "electronic_permittivity": 2.92, "refractive_index_at_589_nm": 1.73, "birefringence_at_long_wavelengths": 0.009, "birefringence_at_589_nm": 0.009, "abbe_number": 49, "onset_of_direct_absorption_at_1_per_μm_eV": 6.01, "onset_above_band_gap_eV": 0.13, "onset_of_direct_absorption_at_10_per_μm_eV": 6.97, "direct_absorption_at_589_nm_per_μm": 0, "efficiency_of_an_ideal_solar_cell_0.5_μm_thick_by_direct_absorption_percent": 0.0}, "structure": {"cell": {"a": 9.157, "b": 5.819, "c": 9.297, "beta": 104.15}, "sites": [["C", "4e", 0.2491, 0.0664, 0.1559], ["Cl", "4e", 0.0946, 0.5733, 0.7021], ["Cl", "4e", 0.2014, 0.1423, 0.6111], ["Cl", "4e", 0.2917, 0.5722, 0.5016], ["Cl", "4e", 0.4083, 0.0535, 0.309]], "relaxed_in": "r²SCAN+rVV10", "starting_structure": "a calculated one from the Materials Cloud three-dimensional crystals database, as copied in the data set Massive Atomic Diversity"}, "ground_state": {"method": "r²SCAN+rVV10", "program": "dft", "energy_above_hull_meV_per_atom": 0, "magnetic_order": "none"}, "notes_on_the_results": {"notes": ["Every transition is moved up by 1.28 eV, which makes the least direct gap 5.95 eV, as in HSE06. The band gap in HSE06 is 5.88 eV, and without phonons nothing is absorbed between the two.", "The transition across r²SCAN+rVV10's least direct gap, at a point near k = (0, 0.4, 0), is forbidden or nearly so: its Kane energy 2|p|²/m is under 0.01 eV. The first transition at that point whose mean Kane energy is 1 eV or more lies 1.86 eV higher.", "Some polarisation reaches 1 per μm at 5.99 eV, and at 6.11 eV all of them do, a spread of 0.11 eV. The first polarisation lies at 27° from c and the last at 28° from a, 77° apart.", "Up to 13 eV, the mean ε₂, smoothed by 0.1 eV, has peaks of 3.7 at 8.6 eV and 5.7 at 11.6 eV."]}, "run_times": {"this_property": ["HSE06 single point with band energies (20 atoms, 12 k-points, bands at 8 k-points): 19 s on 16 vCPUs (AMD EPYC).", "r²SCAN+rVV10 single point with independent-particle optics (20 atoms, 36 k-points, 18-point k-mesh for the optics, 153 bands, k·p interpolation between the k-points): 19 s on 16 vCPUs (AMD EPYC).", "r²SCAN+rVV10 single point with independent-particle optics (20 atoms, 36 k-points, 1 k-point for the optics, 51 empty bands): 20 s on 16 vCPUs (AMD EPYC).", "Together these used 15 vCPU-minutes."]}}